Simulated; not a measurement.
{"formula": "Mg3SeS2", "space_group": "Immm", "property": "point defect", "of": {"defect": "S on Se's site"}, "method": {"name": "HSE06 supercell at one k-point, with the atoms held where r²SCAN left them after a search in PBEsol, and corrected for its size", "program": "VASP 6.6.1, with our DFT code for the band gap and the permittivities, and pydefect 0.10.1 for the correction", "known_error": "This sort of defect wasn't checked systematically, but donors' levels deeper than 0.1 eV were 0.3 eV from measured ones on average, and anion vacancies' 0.5 eV; it binds localised holes less deeply than our study in r²SCAN, by up to 2 eV in the widest gaps."}, "notes": ["Charges from +2 to −2 were calculated, in a supercell of 54 atoms whose images lie 11.2 Å apart. There, at one mean-value k-point, away from Γ, VASP relaxed 16 defect structures with PBEsol, and then, with r²SCAN, the best at each charge that the defect held. A relaxation stops, often at its first step in the second functional, once it is predicted to gain under 4 meV more in the first or 8 meV in the second, and that gain is counted. One that runs out of steps may have up to 50 meV left. The size correction (after Kumagai and Oba) uses a static permittivity of 15.5 to 17.0 by axis.", "An electron that might trap itself beside it wasn't sought. Only the nearest neighbours are listed, so longer bonds may be left out.", "The remaining notes are on the crystal's structure and ground state.", "The gap in r²SCAN is typically 20 to 30% too narrow, by our tests."], "caution": "Some of these results are doubtful; see the notes after them.", "structure": {"cell": {"a": 3.74, "b": 5.302, "c": 11.236}, "sites": [["Mg", "2a", 0, 0, 0], ["Mg", "4i", 0, 0, 0.3254], ["Se", "2d", 0.5, 0, 0.5], ["S", "4j", 0.5, 0, 0.1665]], "relaxed_in": "r²SCAN", "starting_structure": "a calculated one from the Alexandria database"}, "values": {"host_band_gap_eV": 3.22, "stable_charges": [0], "transition_levels": []}, "ground_state": {"method": "r²SCAN", "program": "our DFT code", "energy_above_hull_meV_per_atom": 15, "magnetic_order": "none"}, "notes_on_the_results": {"notes": ["VASP then ran HSE06 on two of the defect's structures and on the perfect cell, with the atoms held. Those are the states that were stable in r²SCAN or might become so, and the hybrid hasn't tested any other charge. The valence-band top is the perfect cell's highest level, moved by r²SCAN's step from its k-point to the true top, and the gap of 3.2 eV is HSE06's by our DFT code.", "The defect is neutral at every Fermi level, with no level found in the gap. No positive state was found to be stable in the gap (though the crossing (+1/0) lies only 0.16 eV inside the valence band). No negative state was found to be stable in the gap.", "Counting from the valence-band top, the study from r²SCAN's energies, in the same gap, has (+1/0) at 0.10 eV. That study's energy at a charge of +1 isn't plain r²SCAN's, whose self-interaction tends to spread a carrier. The trapped hole's energy is taken from its orbital, as calculated in the same structure without that carrier.", "At a charge of 0, it has 6 Mg at 2.59 to 2.66 Å, where Se had 6 Mg at 2.65 to 2.71 Å.", "HSE06 often makes so wide a gap too narrow, by a few tenths of an eV or, in the widest, by over 2 eV, so levels may lie further from one edge or both than is given, and one just inside the true gap may be missed."]}, "run_times": {"this_property": ["Our DFT code, r²SCAN single point (6 atoms, 72 k-points): 7 s on 4 vCPUs (AMD EPYC).", "Our DFT code, HSE06 single point with band energies (6 atoms, 72 k-points, bands at 1 k-point): 22 s on 16 vCPUs (AMD EPYC).", "Our DFT code, r²SCAN single point with band energies (6 atoms, 243 k-points, bands at 4 k-points): 10 s on 4 vCPUs (AMD EPYC).", "Our DFT code, r²SCAN DFPT Γ-point phonons, permittivity and Born charges with their ground state (6 atoms, 135 k-points, further k-points of its own for the field's response): 13 s on 16 vCPUs (AMD EPYC).", "pydefect, finite-size charge corrections, 22 runs: 2 to 3 s each on 4 vCPUs, summing to 50 s.", "Its runs, timed or not, include those on the perfect crystal, and the semilocal search for the defect's structures."]}}